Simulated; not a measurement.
{"formula": "AgInSe1.5S0.5", "space_group": "I-42d", "property": "random alloy", "of": {"alloy": "AgIn(Se1-xSx)2", "x": 0.25}, "method": {"name": "r²SCAN+rVV10 on a special quasirandom cell of 96 atoms, at 0 K and without the entropy of mixing; the gap is HSE06's without spin–orbit coupling, self-consistent on one k-point, plus what a dense mesh adds in the end members, and with degenerate band edges averaged", "program": "The DFT code, and icet 4.0 for the arrangement", "known_error": "In our tests on 14 alloys of tetrahedral semiconductors, the gap (with spin–orbit coupling, where that was calculated) was on average 0.2 eV narrower than the measured one (mostly at low temperature); outside the nitrides the bowing was on average 0.1 eV off, and usually too small; and six alloys' interaction parameters lay on average 0.03 eV from those fitted to phase diagrams, usually above."}, "notes": ["The gap with spin–orbit coupling is HSE06's, less the 0.03 eV that the coupling takes from the end members' gaps in r²SCAN+rVV10, in proportion.", "The distances are means over each shared site's 4 nearest atoms.", "The formation energy is relative to fcc Ag, fcc In, trigonal Se and orthorhombic S₈."], "structure": {"cell": {"a": 6.051, "c": 11.658}, "sites": [["Ag", "4a", 0, 0, 0], ["In", "4b", 0, 0, 0.5], [{"Se": 0.75, "S": 0.25}, "8d", 0.2563, 0.25, 0.125]], "relaxed_in": "r²SCAN+rVV10", "starting_structure": "one between the relaxed AgInSe2 and AgInS2, both begun in the structure of AgInSe2, which is a measured one from the Crystallography Open Database"}, "values": {"band_gap_eV": 1.06, "band_gap_with_spin_orbit_eV": 1.03, "gap_type": "direct", "valence_top_at": "Γ", "conduction_bottom_at": "Γ", "bowing_at_this_x_eV": 0.02, "end_members_gaps_in_this_structure_eV": {"AgInSe2": 0.93, "AgInS2": 1.48}, "mixing_energy_meV_per_atom": 1.6, "interaction_parameter_eV_per_shared_site": 0.017, "formation_energy_eV_per_atom": -0.511, "density_g_per_cm3": 5.56, "volume_Å3_per_atom": 26.67, "volume_above_vegards_law_percent": -0.2, "mean_nearest_neighbour_distances_Å": {"Ag–Se": 2.65, "Ag–S": 2.52, "In–Se": 2.59, "In–S": 2.49}}, "ground_state": {"method": "r²SCAN+rVV10", "program": "dft", "energy_above_hull_meV_per_atom": 4}, "notes_on_the_results": {"notes": ["The structure is the supercell's average, in AgInSe2's symmetry, and the atoms lie up to 0.27 Å from its sites. A learned potential took the relaxation's first steps, and DFT finished it.", "Another structure of this formula, one from OQMD in space group C2, lies 1 meV per atom below the crystal, which counts as a tie, and has nearly the same volume."]}, "run_times": {"this_property": ["r²SCAN+rVV10 single point, 5 runs (8 atoms): from 6 s (75 k-points, spin-polarised, light settings) to 20 s (200 k-points) on 4 vCPUs, summing to 59 s.", "r²SCAN+rVV10 relaxation (8 atoms, 75 k-points, 5 steps): 15 s on 4 vCPUs (Intel Xeon 6975P-C).", "r²SCAN+rVV10 single point with band energies, 3 runs (8 atoms, 5×5×5 k-mesh): from 12 s to 35 s (both of those: bands at 3 k-points) on 4 vCPUs, summing to 62 s.", "The learned potential PET-MAD, first guess at the structure, which DFT may not use (8 atoms): 17 s on 4 vCPUs (AMD EPYC).", "r²SCAN+rVV10 single point, 5 runs (8 atoms): from 9 s (75 k-points, spin-polarised) to 14 s (96 k-points) on 4 vCPUs (AMD EPYC), summing to 55 s.", "r²SCAN+rVV10 relaxation (8 atoms, 5×5×5 k-mesh, 5 steps): 14 s on 4 vCPUs (AMD EPYC).", "r²SCAN+rVV10 relaxation (96 atoms, 2×2×2 k-mesh, 4 steps): 3.2 min on 16 vCPUs (AMD EPYC).", "r²SCAN+rVV10 single point with band energies, 4 runs (8 atoms): from 7 s (12 k-points, bands at 1 k-point) to 17 s (147 k-points, bands at 70 k-points) on 4 vCPUs (AMD EPYC), summing to 41 s.", "r²SCAN+rVV10 single point with band energies (96 atoms, 1 k-point, bands at 1 k-point): 28 s on 16 vCPUs (AMD EPYC).", "The learned potential PET-MAD, relaxations of the shaken end members, with the choice of their supercell (96 atoms): 3.4 min on 4 vCPUs (AMD EPYC).", "HSE06 single point with band energies, 4 runs (8 atoms, bands at 1 k-point): from 12 s to 17 s (both of those: 75 k-points) on 16 vCPUs (AMD EPYC), summing to 58 s.", "icet and the learned potential PET-MAD, search for a special quasirandom structure, and its relaxation to start DFT from (96 atoms): 91 s on 4 vCPUs (AMD EPYC).", "r²SCAN+rVV10+SOC single point with band energies, 2 runs (8 atoms, 12 k-points, bands at 1 k-point): 14 to 22 s each on 4 vCPUs (AMD EPYC).", "HSE06 single point with unfolded bands (96 atoms, 1 k-point, bands at 1 k-point): 25 min on 32 vCPUs (AMD EPYC).", "Together these used 15 vCPU-hours.", "Its runs, timed or not, include those on its pure end members."]}}